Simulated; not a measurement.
{"formula": "Ag2SeBr8", "space_group": "P-1", "property": "relaxed structure and formation energy", "method": {"name": "r²SCAN+rVV10", "program": "dft"}, "notes": ["The hull is built from a list of measured and predicted phases of these elements, in the same method. Most of those were relaxed by a learned potential and then loosely by DFT, which in a few left the potential's cell as it was.", "In our tests the cohesive energies of 22 transition metals missed by 0.4 eV per atom on average, and a compound carries its elements' errors in proportion.", "A label such as Br1 counts that element's sites, in the structure's order.", "The formation energy is relative to fcc Ag, trigonal Se and solid Br₂.", "Our list of phases has no other structure of this formula, so none was compared.", "r²SCAN+rVV10 puts Cu's and Ag's filled d levels too high, so such a compound's gap is typically 1 to 2 eV too narrow, and can close."], "values": {"formation_energy_eV_per_atom": -0.191, "energy_above_hull_meV_per_atom": 47, "cohesive_energy_eV_per_atom": 2.09, "band_gap_eV": 1.01, "gap_is_direct": false, "least_direct_gap_eV": 1.22, "density_g_per_cm3": 4.83, "volume_Å3_per_atom": 29.17, "magnetic_order": "none", "dimensions_of_bonding": 3, "is_polar": false, "nearest_neighbours_Å": {"Br–Br": 2.35, "Se–Br": 2.57, "Ag–Br": 2.74}, "neighbours": {"Ag": "6 Br at 2.74 to 2.98 Å and 1 Ag at 3.19 Å", "Se": "6 Br (2 at 2.57, 2 at 2.61 and 2 at 2.64 Å) [SeBr₆ octahedron]", "Br1": "1 Se at 2.57 Å and 1 Ag at 2.74 Å (Se–Br–Ag 95°)", "Br2": "1 Se at 2.64 Å, 2 Ag at 2.77 and 2.94 Å and 1 Br at 3.07 Å", "Br3": "1 Se at 2.61 Å and 2 Ag at 2.85 and 2.87 Å", "Br4": "2 Br at 2.35 and 3.07 Å and 1 Ag at 2.98 Å"}, "lowest_mixture_of_other_formulas": [{"formula": "SeBr4", "space_group": "C2/c", "share_of_atoms": 0.455, "formation_energy_eV_per_atom": -0.154, "structure_is_by_analogy": true}, {"formula": "Ag3Br4", "space_group": "C2/m", "share_of_atoms": 0.424, "formation_energy_eV_per_atom": -0.397, "structure_is_by_analogy": true}, {"formula": "Br2", "share_of_atoms": 0.121}], "energy_above_that_mixture_meV_per_atom": 47}, "structure": {"cell": {"a": 7.088, "b": 6.7, "c": 7.043, "alpha": 92.26, "beta": 101, "gamma": 101.3}, "sites": [["Ag", "2i", 0.4463, 0.7658, 0.9197], ["Se", "1a", 0, 0, 0], ["Br", "2i", 0.1112, 0.8545, 0.7063], ["Br", "2i", 0.2054, 0.364, 0.958], ["Br", "2i", 0.3031, 0.9201, 0.2346], ["Br", "2i", 0.3893, 0.4414, 0.6003]], "relaxed_in": "r²SCAN+rVV10", "before_relaxation": {"source": "a calculated one from the Alexandria database", "space_group": "P-1", "cell": {"a": 6.933, "b": 7.088, "c": 8.363, "alpha": 90.76, "beta": 93.81, "gamma": 103.15}, "sites": [["Ag", "2i", 0.4424, 0.7417, 0.8786], ["Se", "1a", 0, 0, 0], ["Br", "2i", 0.1126, 0.8426, 0.7503], ["Br", "2i", 0.2426, 0.3498, 0.9431], ["Br", "2i", 0.2836, 0.9097, 0.1818], ["Br", "2i", 0.4191, 0.4456, 0.6192]]}}, "notes_on_the_results": {"notes": ["DFT reaches this structure both by itself and after a learned potential has taken the relaxation's first steps. No distortion of lower symmetry was looked for, except any that an order of spins or orbitals brings, so the crystal may be unstable against one.", "Through its 6 Br, Ag shares edges with 2 Ag and 2 Se, and a corner with 1 Se. Through its 6 Br, Se shares edges with 4 Ag, and corners with 2 Ag.", "No lower state came from starting with parallel or opposed spins.", "The band gap is indirect, from the zone-boundary point k = (0, 0.5, −0.5) to the zone-boundary point k = (0.5, 0, −0.5). The least direct gap lies at the zone-boundary point k = (0.5, 0, −0.5). Here k is in the reciprocal axes of the conventional cell."], "on_the_method": {"known_error": "On compounds with a large volume per atom in our tests, it missed measured formation enthalpies by 0.06 eV per atom and volumes by 1.7% on average. Its competing phases and elements may have used any of our builds. Put on one zero, their energies agreed within 0.13 meV per atom in nine of ten, but about one magnetic run in fifty ended in another state."}}, "run_times": {"relaxation_and_ground_state": ["The learned potential PET-MAD, first guess at the structure, which DFT may not use (11 atoms): 17 s on 4 vCPUs (Intel Xeon).", "r²SCAN+rVV10 single point, 3 runs (11 atoms): from 10 s (30 k-points, spin-polarised) to 18 s (32 k-points, spin-polarised) on 16 vCPUs (Intel Xeon), summing to 38 s.", "r²SCAN+rVV10 single point, 2 runs (11 atoms, 3×3×3 k-mesh, light settings): 9 s and 24 s (spin-polarised) on 4 vCPUs (Intel Xeon).", "r²SCAN+rVV10 relaxation, 4 runs (11 atoms): from 15 s (60 k-points, 2 steps) to 28 s (60 k-points, 11 steps) on 16 vCPUs (Intel Xeon), summing to 85 s.", "r²SCAN+rVV10 single point with band energies, 3 runs (11 atoms, 36 k-points): from 12 s (bands at 30 k-points) to 20 s (bands at 139 k-points) on 16 vCPUs (Intel Xeon), summing to 45 s.", "Together these used 48 vCPU-minutes."]}}